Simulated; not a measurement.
{"reaction": "Pd(dmap)2 → Pd(dmap) + dmap", "what": "Loss of dmap from bis(1-dimethylamino-2-propoxo)palladium as a radical, in the gas", "ligands": {"dmap": "1-dimethylamino-2-propoxo"}, "about": "Each species is calculated as one uncharged molecule in vacuum, in its lowest form found, whatever its form in a real solid, liquid or vapour. Molecules are chosen to fill series, and some have never been made.", "series": ["Loss of dmap from M(dmap)2 as a radical, in the gas", "Loss of X from PdX2 as a radical, in the gas"], "method": {"program": "The DFT code, in Gaussian basis sets, with all electrons and scalar relativity (X2C).", "structures": "Shapes, conformers and spins were searched with the learned potential OrbMol-v2. The lowest few of each spin were then relaxed in PBE0-D3(BJ), which also gave the harmonic vibrations. That used x2c-TZVPPall on C and H, and the energies' basis on other atoms.", "energies": "Single points on those structures, each with a search for lower electronic states, in x2c-TZVPPall (quadruple zeta from K on) with added diffuse functions, and with no counterpoise correction. Open shells are unrestricted, and so is a singlet where that lowers it. Each species has the spin that is lowest in ωB97M-V, which is the main method. ωB97M(2) is a double hybrid. Its second-order term can fail badly for a partly filled d shell, above all in the first row.", "CCSD(T)": "On restricted Hartree–Fock orbitals, in x2c-TZVPPall, plus MP2's change on going to x2c-QZVPPall with added diffuse functions. Hf to Hg instead have cc-pwCVTZ-PP and cc-pwCVQZ-PP, with core potentials. The valence is correlated, with any shells just under it, and the rest is frozen. It isn't extrapolated to a complete basis.", "thermal_terms": "An ideal gas at 1 bar, of rigid rotors with PBE0-D3(BJ)'s unscaled harmonic vibrations. The entropy of modes under about 100 cm⁻¹ is damped by Grimme's formula. Only one conformer counts, so entropies and free energies of floppy molecules are rough. All the methods share these terms, and the spin–orbit shift.", "charges_and_bond_orders": "Intrinsic charges and spin populations come from the DFT code's own form of intrinsic atomic orbitals, and bond orders are Wiberg–Mayer indices in similar orbitals.", "spin_orbit_coupling": "Its shift is that of self-consistent two-component PBE0, in a triple-zeta basis with spin–orbit core potentials on heavy atoms. A light degenerate radical has its first-order lowering instead, and a free F, Cl or Br atom has its hydride's shift plus that lowering (an atom's from the DFT code's built-in PBE atom)."}, "check_against_measurements": "This reaction counts as unchecked, as the check had too few cases like it. On 30 measured transition metals' bond enthalpies (nearly all to F, Cl or methyl, and none of them to Zr or Hf), ωB97M-V is off by a mean of 18 kJ/mol (4.8%), and passes the marks that were set beforehand.", "check_of_the_search": "Of 139 random reactions that were searched again, with 2.5 times the effort and other random starts, 0 of 263 species and 2 of 32 saddles came out over 4 kJ/mol lower. The largest fall in a barrier was 41 kJ/mol (13%). The reaction enthalpies moved by a mean of 0.1 kJ/mol (0.04%). That leaves out 1 whose repeat hadn't ended.", "doubts": ["Some of these results are doubtful; see the notes after them."], "products_less_reactants": {"enthalpy_at_298_K_kJ_per_mol": {"ωB97M-V": 394.8, "PBE0-D3(BJ)": 379.1, "r²SCAN-D4": 393.3, "ωB97M(2)": 436.4, "CCSD(T)": 447.6}, "agreement": "The 5 values agree on its sign. They span 69 kJ/mol, or 17% of ωB97M-V's.", "its_parts_kJ_per_mol": {"ωB97M-V electronic energy": 409.5, "spin–orbit shift": -0.2, "PBE0-D3(BJ) zero-point energy": -18.2, "heating to 298 K": 3.7}, "PBE0-D3(BJ)_entropy_at_298_K_J_per_mol_K": 251, "ωB97M-V_Gibbs_energy_at_1_bar_kJ_per_mol": {"298 K": 320, "500 K": 268, "700 K": 217}, "D3(BJ)_dispersion's_part_of_PBE0's_value_kJ_per_mol": 25.6}, "the_broken_bond_in_PBE0-D3(BJ)": {"ligand": "dmap", "binds": "by 2 of its 2 possible donor atoms", "distances_Å": {"Pd–O": 1.984, "Pd–N": 2.054}, "sum_of_those_bonds'_orders": 0.84, "ligand's_intrinsic_charge_e": -0.37, "ligand's_Bader_charge_e": -0.4, "electronic_energy_to_part_the_unrelaxed_fragments_kJ_per_mol": 445, "their_relaxation_afterwards_kJ_per_mol": {"the rest": -14, "the ligand": -37}}, "ceilings_on_the_rate": {"method": "A rough ceiling, as no path was searched: the equilibrium constant, times the rate at which the two products would rejoin if every collision of hard spheres 5 Å across did so, and at most kT/h. A barrier to rejoining, a change of spin or the need to line up makes the real rate lower, perhaps by powers of ten. It's the forward rate alone, in the high-pressure limit, so a small molecule at a reactor's pressure can be far slower, and a surface far faster. The rates aren't checked against measurements, and an error of 10 kJ/mol changes one 8-fold at 300 °C. The methods share their entropies, whose error can be tenfold too, and isn't in the spread.", "200 °C": {"log10_of_the_rate_per_s": {"ωB97M-V": -20.7, "PBE0-D3(BJ)": -19.0, "r²SCAN-D4": -20.5, "ωB97M(2)": -25.3, "CCSD(T)": -26.5}, "spread_across_methods_in_powers_of_ten": 7.6, "in_ωB97M-V": {"set_by": "the products' parting", "ΔH_kJ_per_mol": 394, "log10_of_the_prefactor_of_exp(−ΔH/RT)_per_s": 22.8}}, "300 °C": {"log10_of_the_rate_per_s": {"ωB97M-V": -13.1, "PBE0-D3(BJ)": -11.7, "r²SCAN-D4": -13.0, "ωB97M(2)": -16.9, "CCSD(T)": -17.9}, "spread_across_methods_in_powers_of_ten": 6.2, "in_ωB97M-V": {"set_by": "the products' parting", "ΔH_kJ_per_mol": 393, "log10_of_the_prefactor_of_exp(−ΔH/RT)_per_s": 22.7}}, "400 °C": {"log10_of_the_rate_per_s": {"ωB97M-V": -7.8, "PBE0-D3(BJ)": -6.6, "r²SCAN-D4": -7.7, "ωB97M(2)": -11.0, "CCSD(T)": -11.9}, "spread_across_methods_in_powers_of_ten": 5.3, "in_ωB97M-V": {"set_by": "the products' parting", "ΔH_kJ_per_mol": 392, "log10_of_the_prefactor_of_exp(−ΔH/RT)_per_s": 22.6}}}, "species": [{"species": "Pd(dmap)2", "name": "bis(1-dimethylamino-2-propoxo)palladium", "formula": "C10H24N2O2Pd", "spin": "singlet", "spins_tried": ["singlet", "triplet"], "starts_relaxed": {"by the learned potential": 38, "by DFT, until clearly higher": 3}, "in_PBE0-D3(BJ)": {"bonds_to_the_centre": [{"ligand": "dmap", "count": 2, "binds": "by 2 of its 2 possible donor atoms", "distances_Å": {"Pd–O": 1.984, "Pd–N": 2.054}, "sum_of_those_bonds'_orders": 0.84, "ligand's_intrinsic_charge_e": -0.37}], "angles_degrees": {"N–Pd–N": [179], "N–Pd–O": [86, 94], "O–Pd–O": [179]}, "centre's_charge_e": {"intrinsic": 0.74, "Bader": 0.8}, "dipole_moment_D": 0.55, "highest_filled_level_eV": -5.19, "orbital_gap_eV": 4.83, "zero_point_energy_kJ_per_mol": 910.6, "entropy_at_298_K_J_per_mol_K": 551, "strongest_harmonic_infrared_bands_[cm⁻¹,km/mol]": [[651, 128], [970, 119], [1178, 191], [2879, 185], [3015, 394]], "atoms_Å": "Pd 0.000 0.000 0.000; O -1.539 -1.199 -0.362; C -2.639 -0.785 0.372; C -3.667 -1.898 0.464; C -2.176 -0.362 1.759; N -1.073 0.620 1.639; C -0.238 0.648 2.841; C -1.580 1.970 1.376; H -3.134 0.086 -0.103; H -3.959 -2.204 -0.541; H -3.235 -2.765 0.969; H -4.564 -1.583 1.004; H -2.980 0.057 2.380; H -1.770 -1.243 2.259; H 0.127 -0.356 3.049; H 0.615 1.300 2.657; H -0.816 1.011 3.700; H -2.213 1.961 0.491; H -0.734 2.632 1.204; H -2.165 2.328 2.233; O 1.553 1.176 0.379; C 2.334 1.304 -0.759; C 3.718 1.811 -0.399; C 2.418 -0.048 -1.453; N 1.054 -0.588 -1.663; C 1.061 -2.045 -1.800; C 0.419 0.002 -2.845; H 1.889 2.027 -1.471; H 4.214 1.104 0.270; H 4.342 1.960 -1.284; H 3.629 2.764 0.124; H 2.956 -0.015 -2.410; H 2.936 -0.737 -0.782; H 1.601 -2.341 -2.707; H 0.031 -2.396 -1.841; H 1.547 -2.485 -0.931; H 0.417 1.086 -2.763; H -0.608 -0.355 -2.903; H 0.965 -0.289 -3.752"}}, {"species": "Pd(dmap)", "name": "(1-dimethylamino-2-propoxo)palladium", "formula": "C5H12NOPd", "spin": "doublet", "⟨S²⟩_in_ωB97M-V": 0.754, "spins_tried": ["doublet", "quartet"], "starts_relaxed": {"by the learned potential": 30, "by DFT, until clearly higher": 2}, "in_PBE0-D3(BJ)": {"bonds_to_the_centre": [{"ligand": "dmap", "count": 1, "binds": "by 2 of its 2 possible donor atoms", "distances_Å": {"Pd–O": 2.02, "Pd–N": 2.202}, "sum_of_those_bonds'_orders": 0.92, "ligand's_intrinsic_charge_e": -0.43}], "angles_degrees": {"N–Pd–O": [85]}, "centre's_charge_e": {"intrinsic": 0.43, "Bader": 0.43}, "centre's_intrinsic_spin_population": 0.68, "dipole_moment_D": 4.55, "highest_filled_level_eV": -5.31, "orbital_gap_eV": 3.76, "zero_point_energy_kJ_per_mol": 450.9, "entropy_at_298_K_J_per_mol_K": 418, "strongest_harmonic_infrared_bands_[cm⁻¹,km/mol]": [[1176, 73], [2874, 91], [2984, 47], [2992, 149], [3114, 49]], "atoms_Å": "Pd 0.000 0.000 0.000; O -1.712 0.426 0.984; C -2.479 1.293 0.234; C -3.456 2.037 1.131; C -1.599 2.300 -0.504; N -0.583 1.640 -1.349; C -1.186 1.107 -2.568; C 0.476 2.578 -1.699; H -3.079 0.748 -0.523; H -2.909 2.630 1.868; H -4.113 2.697 0.558; H -4.072 1.316 1.669; H -1.063 2.884 0.248; H -2.196 2.989 -1.122; H -1.623 1.917 -3.172; H -1.969 0.395 -2.316; H -0.426 0.598 -3.161; H 0.945 2.956 -0.792; H 1.230 2.073 -2.304; H 0.079 3.427 -2.274"}}, {"species": "dmap", "name": "1-dimethylamino-2-propoxyl radical", "formula": "C5H12NO", "smiles": "C[C@H]([O])CN(C)C", "spin": "doublet", "⟨S²⟩_in_ωB97M-V": 0.758}], "notes_on_the_results": {"doubts": ["ωB97M-V's reaction energy is 53 kJ/mol below CCSD(T)'s 462 (both electronic), so the main value is unsure.", "The reaction energy by ωB97M(2) lies 42 kJ/mol outside the range of ωB97M-V, PBE0-D3(BJ) and r²SCAN-D4. Either side may be wrong, as where one determinant describes a species badly."]}, "run_times": ["search over shapes, conformers and spins, with the learned potential OrbMol-v2, 3 runs (19 to 39 atoms): 47 to 448 s each on 4 vCPUs (AMD EPYC).", "PBE0-D3(BJ) relaxations and vibrations, in the DFT code (39 atoms): 933 s on 16 vCPUs (AMD EPYC).", "single points in four functionals, with PBE0's charges and bond orders, in the DFT code (39 atoms): 726 s on 16 vCPUs (AMD EPYC).", "PBE0-D3(BJ) relaxations and vibrations, in the DFT code, 2 runs (19 to 20 atoms): 68 to 517 s each on 8 vCPUs (AMD EPYC).", "single points in four functionals, with PBE0's charges and bond orders, in the DFT code, 2 runs (19 to 20 atoms): 81 to 359 s each on 8 vCPUs (AMD EPYC).", "PBE0 single points without and with spin–orbit coupling, in the DFT code (39 atoms): 65 s on 16 vCPUs (AMD EPYC).", "CCSD(T) in a triple-zeta basis, and MP2 in a quadruple-zeta one, in the DFT code, 2 runs (20 to 39 atoms): 77 to 151 s each on one H200.", "PBE0 single points without and with spin–orbit coupling, in the DFT code (20 atoms): 131 s on 8 vCPUs (AMD EPYC).", "PBE0 single points without and with spin–orbit coupling, in the DFT code (19 atoms): 89 s on 4 vCPUs (AMD EPYC).", "CCSD(T) in a triple-zeta basis, and MP2 in a quadruple-zeta one, in the DFT code, in which at least one calculation stopped for want of memory (19 atoms): 91 s on 16 vCPUs (AMD EPYC).", "CCSD(T) in a triple-zeta basis, and MP2 in a quadruple-zeta one, in the DFT code (19 atoms): 592 s on 32 vCPUs (AMD EPYC).", "PBE0-D3(BJ) single points of the two unrelaxed fragments, in the DFT code (20 atoms): 24 s on 16 vCPUs (AMD EPYC)."]}